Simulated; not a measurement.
{"formula": "Rb2CdBr2Cl2", "space_group": "I4/mmm", "property": "effective masses", "method": {"name": "r²SCAN+rVV10 without spin–orbit coupling or phonons, as the bare bands' conductivity masses, averaged over each edge's carriers at 300 K", "program": "The DFT code and BoltzTraP2 26.3.1", "known_error": "We have no test on bands as narrow as its holes', whose masses depend strongly on the functional, and whose real carriers often hop as small polarons, while in our tests the electrons' masses of 12 semiconductors were 8% off HSE06's."}, "notes": ["A carrier's mass is the harmonic mean over directions.", "The distance to the next band is the least at one k-point, among the states within 0.1 eV of the edge.", "Coordinates of k are in the reciprocal axes of the conventional cell.", "The remaining notes are on the crystal's structure and ground state.", "The gap of a halide in r²SCAN+rVV10 is typically 25 to 35% too narrow, by our tests."], "caution": "Some of these results are doubtful; see the notes after them.", "values": {"electron_mass_mₑ": 0.47, "electron_masses_by_direction_mₑ": {"in the ab plane": 0.41, "along c": 0.68}, "electron_density_of_states_mass_mₑ": 0.47, "effective_density_of_conduction_states_at_300_K_per_cm3": 8.1e+18, "conduction_bottom_at": "Γ", "distance_to_the_next_conduction_band_eV": 2.14, "hole_mass_mₑ": 3.2, "hole_masses_by_direction_mₑ": {"in the ab plane": 2.6, "along c": 5.5}, "hole_density_of_states_mass_mₑ": 17, "effective_density_of_valence_states_at_300_K_per_cm3": 1.8e+21, "valence_top_at": "zone-boundary point k = (0.5, 0, 0.5)", "distance_to_the_next_valence_band_eV": 0.02}, "structure": {"cell": {"a": 5.198, "c": 16.794}, "sites": [["Rb", "4e", 0, 0, 0.3649], ["Cd", "2a", 0, 0, 0], ["Br", "4e", 0, 0, 0.1631], ["Cl", "4c", 0, 0.5, 0]], "relaxed_in": "r²SCAN+rVV10", "starting_structure": "a calculated one, made by putting other elements into a structure from the Materials Project or the Crystallography Open Database and relaxing it with the learned potential PET-OMat"}, "ground_state": {"method": "r²SCAN+rVV10", "program": "dft", "energy_above_hull_meV_per_atom": 0, "magnetic_order": "none"}, "notes_on_the_results": {"notes": ["HSE06 puts the valence top at zone-boundary point k = (0.5, 0.5, 0), so the holes' masses may differ from these."]}, "run_times": {"this_property": ["r²SCAN+rVV10 single point with band energies, 3 runs (7 atoms, 36 k-points): from 5 s (bands at 30 k-points) to 8 s (bands at 29 k-points) on 4 vCPUs, summing to 18 s.", "r²SCAN+rVV10 single point with band energies, 4 runs (7 atoms, 36 k-points): from 5 s (bands at 190 k-points) to 14 s (bands at 320 k-points) on 16 vCPUs, summing to 43 s.", "BoltzTraP2, band interpolation and Boltzmann transport (7 atoms, 6 bands, 467 irreducible k-points): 12 s on 4 vCPUs (Intel Xeon).", "Together these used 13 vCPU-minutes."]}}